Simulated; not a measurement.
{"formula": "Hf2Zr2C3", "space_group": "C2/m", "property": "relaxed structure and formation energy", "method": {"name": "r²SCAN", "program": "dft", "known_error": "On alloys and other crystals with few anions or none in our tests, it missed measured formation enthalpies by 0.05 eV per atom and volumes by 1.5% on average. Its competing phases and elements may have used any of our builds. Put on one zero, their energies agreed within 0.13 meV per atom in nine of ten, but about one magnetic run in fifty ended in another state."}, "notes": ["A learned potential took the relaxation's first steps, and DFT finished it. No distortion of lower symmetry was looked for, except any that an order of spins or orbitals brings, so the crystal may be unstable against one.", "The values with spin–orbit coupling rest on a further run, with no atom moved. All the others leave it out.", "The hull is built from a list of measured and predicted phases of these elements, in the same method. Most of those were relaxed by a learned potential and then loosely by DFT, which in a few left the potential's cell as it was.", "In our tests the cohesive energies of 22 transition metals missed by 0.4 eV per atom on average, and a compound carries its elements' errors in proportion.", "The states at the Fermi level are averaged over about 0.1 eV.", "A label such as C1 counts that element's sites, in the structure's order.", "The formation energy is relative to hcp Hf, ω-Zr (lower in r²SCAN than its usual form) and graphite.", "Our list of phases has no other structure of this formula, so none was compared."], "values": {"formation_energy_eV_per_atom": -0.946, "energy_above_hull_meV_per_atom": 20, "cohesive_energy_eV_per_atom": 7.65, "band_gap_eV": 0.0, "states_at_fermi_level_per_eV_per_atom": 0.32, "unenhanced_sommerfeld_coefficient_mJ_per_K2_per_mol_of_atoms": 0.76, "density_g_per_cm3": 9.35, "volume_Å3_per_atom": 14.61, "magnetic_order": "none", "formation_energy_with_spin_orbit_eV_per_atom": -0.946, "band_gap_with_spin_orbit_eV": 0.0, "states_at_fermi_level_with_spin_orbit_per_eV_per_atom": 0.32, "dimensions_of_bonding": 3, "is_polar": false, "nearest_neighbours_Å": {"Zr–C": 2.26, "Hf–C": 2.27}, "neighbours": {"Hf": "5 C (1 at 2.27, 2 at 2.31 and 2 at 2.37 Å), 7 Zr at 3.19 to 3.43 Å and 5 Hf (1 at 3.21, 2 at 3.25 and 2 at 3.31 Å)", "Zr": "4 C (2 at 2.26, 1 at 2.35 and 1 at 2.36 Å), 7 Hf at 3.19 to 3.43 Å and 5 Zr (2 at 3.21, 2 at 3.31 and 1 at 3.48 Å)", "C1": "4 Hf at 2.31 Å and 2 Zr at 2.36 Å", "C2": "3 Zr (2 at 2.26 and 1 at 2.35 Å) and 3 Hf (1 at 2.27 and 2 at 2.37 Å)"}, "lowest_mixture_of_other_formulas": [{"formula": "Hf6C5", "space_group": "C2/m", "share_of_atoms": 0.524, "formation_energy_eV_per_atom": -1.04, "structure_is_from": "Alexandria"}, {"formula": "Zr3C2", "space_group": "Fddd", "share_of_atoms": 0.476, "formation_energy_eV_per_atom": -0.885, "structure_is_from": "OQMD"}], "energy_above_that_mixture_meV_per_atom": 20}, "structure": {"cell": {"a": 10.911, "b": 3.314, "c": 5.735, "beta": 99.52}, "sites": [["Hf", "4i", 0.3741, 0, 0.1098], ["Zr", "4i", 0.1329, 0, 0.3683], ["C", "2a", 0, 0, 0], ["C", "4i", 0.2508, 0, 0.7507]], "relaxed_in": "r²SCAN", "before_relaxation": {"source": "a calculated one from the Alexandria database", "space_group": "C2/m", "cell": {"a": 10.936, "b": 3.324, "c": 5.746, "beta": 99.48}, "sites": [["Hf", "4i", 0.3741, 0, 0.1104], ["Zr", "4i", 0.1326, 0, 0.3679], ["C", "2a", 0, 0, 0], ["C", "4i", 0.2505, 0, 0.7513]]}}, "notes_on_the_results": {"notes": ["Through its 5 C, Hf shares edges with 5 Hf and 3 Zr, and corners with 2 Hf (Hf–C–Hf 180°) and 7 Zr. Through its 4 C, Zr shares edges with 3 Hf and 2 Zr, and corners with 7 Hf and 3 Zr (Zr–C–Zr 94 to 180°).", "The relaxed crystal is itself among the listed phases, one from Alexandria.", "No lower state came from starting with parallel spins."]}, "run_times": {"relaxation_and_ground_state": ["The learned potential PET-MAD, first guess at the structure, which DFT may not use (7 atoms): 10 s on 4 vCPUs (Intel Xeon).", "r²SCAN single point, 4 runs (7 atoms): from 9 s (324 k-points, light settings) to 22 s (324 k-points, spin-polarised, light settings) on 4 vCPUs, summing to 57 s.", "r²SCAN single point (7 atoms, 960 k-points): 11 s on 16 vCPUs (AMD EPYC).", "r²SCAN relaxation (7 atoms, 432 k-points, 6 steps): 12 s on 16 vCPUs (AMD EPYC).", "r²SCAN single point with band energies (7 atoms, 432 k-points, bands at 551 k-points): 10 s on 16 vCPUs (AMD EPYC).", "r²SCAN single point with density of states (7 atoms, 225 k-points, 1,800-point k-mesh for the density of states): 8 s on 16 vCPUs (AMD EPYC).", "r²SCAN+SOC single point with density of states (7 atoms, 225 k-points, 1,800-point k-mesh for the density of states): 27 s on 16 vCPUs (AMD EPYC).", "Together these used 23 vCPU-minutes."]}}